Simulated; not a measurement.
{"formula": "Ni2P", "space_group": "P-62m", "property": "plasma frequency and Fermi velocity", "method": {"name": "r²SCAN", "program": "The DFT code and BoltzTraP2 26.3.1", "known_error": "In our tests on 28 metals, its plasma frequencies missed the measured ones by 13% in the median and were mostly too high, most of all in the magnets Fe and FeSn, at 1.7 and 2.6 times the measured."}, "notes": ["BoltzTraP2 interpolated the bands from 420 irreducible k-points. The sums over the Fermi surface are at 300 K, without spin–orbit coupling. The plasma frequency is Drude's, unscreened. All electrons are taken to have one mean free path λ, which isn't calculated. Correlations that make electrons heavier are left out.", "The remaining notes are on the crystal's structure and ground state.", "A real form can lie above another if it is made at high pressure or temperature. DFT can also misrank two forms, as r²SCAN puts rutile above anatase, and hcp Co above bcc."], "values": {"plasma_frequency_eV": 3.77, "rms_fermi_velocity_1e5_m_per_s": 3.01, "resistivity_times_mean_free_path_1e-16_ohm_m2": 12.3, "lowest_plasma_frequency_eV": 3.53, "highest_plasma_frequency_eV": 3.88, "resistivity_times_mean_free_path_along_best_axis_1e-16_ohm_m2": 11.8, "resistivity_times_mean_free_path_along_worst_axis_1e-16_ohm_m2": 13.4}, "structure": {"cell": {"a": 5.81, "c": 3.352}, "sites": [["Ni", "3f", 0.4008, 0, 0], ["Ni", "3g", 0.7411, 0, 0.5], ["P", "1a", 0, 0, 0], ["P", "2d", "1/3", "2/3", 0.5]], "relaxed_in": "r²SCAN", "starting_structure": "a measured one from the Crystallography Open Database"}, "ground_state": {"method": "r²SCAN", "program": "dft", "energy_above_hull_meV_per_atom": 33, "magnetic_order": "none"}, "notes_on_the_results": {"notes": ["The plasma frequency is 3.88 eV in the ab plane and 3.53 along c, with a root mean square of 3.77.", "The resistivity times λ is 11.8 × 10⁻¹⁶ Ω m² in the ab plane and 13.4 along c, with a harmonic mean of 12.3.", "The remaining notes are on the crystal's structure and ground state.", "The crystal lies 33 meV per atom above another structure of this formula, one from Alexandria in space group Fm-3m."]}, "run_times": {"this_property": ["r²SCAN single point with band energies, 2 runs (9 atoms, 588 k-points): 21 s (bands at 80 k-points) and 34 s (bands at 209 k-points) on 4 vCPUs (AMD EPYC).", "r²SCAN single point with band energies, 3 runs (9 atoms, 588 k-points): from 11 s (bands at 320 k-points) to 14 s (bands at 420 k-points) on 16 vCPUs (AMD EPYC), summing to 38 s.", "BoltzTraP2, band interpolation and Boltzmann transport, 3 runs (9 atoms, 4 bands): from 4 s (80 irreducible k-points) to 6 s (420 irreducible k-points) on 4 vCPUs (Intel Xeon), summing to 14 s.", "Together these used 15 vCPU-minutes."]}}